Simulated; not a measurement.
{"material": "amorphous Hf₅₀Zr₃₁Si₁₉ oxide", "nominal_atomic_percent": {"Hf": 16.67, "O": 66.67, "Si": 6.33, "Zr": 10.33}, "how_its_cells_were_made": "The learned potential PET-MAD-S 1.6 cooled 6 melts of about 100 atoms (starting temperature 4000 to 4400 K) at 88 to 97 K/ps, with its pressure corrected to DFT's, to 45% of their starting temperature, and then to 300 K in a few ps. VASP, in r²SCAN+rVV10 without spin, then relaxed each glass's atoms and volume at 0 K. Springs kept the hot anions from pairing. So fast a quench leaves more disorder than a real glass has, and the composition may really crystallise or unmix.", "cell": "Number 5 of 6. One cell's values scatter about the glass's.", "atoms_in_the_cell": {"Hf": 16, "O": 66, "Si": 7, "Zr": 10}, "structure": {"method": "A learned potential's quench, last relaxed in r²SCAN+rVV10 by our DFT code.", "cubic_cell_side_angstrom": 10.699, "positions_angstrom": {"Hf": [[8.02, 0.09, 1.6], [6.2, 10.13, 7.36], [9.91, 10.01, 8.93], [5.98, 6.25, 4.95], [10.58, 1.43, 3.59], [7.18, 1.78, 4.26], [4.5, 9.63, 0.89], [1.8, 5.54, 9.35], [3.49, 5.21, 6.46], [4.1, 3.85, 3.64], [5.14, 6.22, 1.11], [3.16, 1.26, 9.51], [8.11, 6.22, 2.47], [0.74, 5.68, 2.61], [9.24, 9.78, 5.8], [0.16, 8.88, 2.25]], "O": [[2.05, 4.35, 3.09], [7.23, 9.25, 5.58], [8.75, 9.8, 10.65], [7.95, 5.9, 4.6], [10.1, 3.25, 7.29], [10.31, 8.59, 4.42], [10.19, 7.75, 6.75], [4.27, 5.75, 9.86], [3.74, 6.15, 4.53], [4.11, 9.51, 7.47], [5.88, 3.65, 10.16], [1.84, 1.56, 0.15], [3.07, 9.9, 10.11], [5.09, 6.6, 6.75], [9.66, 4.78, 2.9], [7.94, 1.7, 0.43], [1.95, 4.27, 7.65], [5.68, 2.65, 3.44], [1.18, 9.27, 8.54], [1.64, 7.57, 2.87], [6.22, 1.13, 6.03], [6.5, 10.45, 9.28], [10.67, 3.11, 4.86], [6.74, 10.62, 3.4], [8.76, 5.64, 7.18], [8.39, 10.12, 7.61], [0.32, 6.0, 4.9], [9.56, 3.62, 9.95], [2.75, 6.6, 7.76], [5.08, 8.09, 10.29], [8.57, 1.99, 2.79], [5.95, 5.88, 2.96], [3.19, 3.42, 9.89], [7.74, 3.27, 5.57], [7.05, 6.94, 0.7], [7.7, 2.56, 8.32], [0.28, 2.58, 1.99], [9.92, 7.14, 1.9], [5.38, 8.26, 4.33], [1.9, 8.17, 5.58], [6.39, 8.23, 8.12], [5.06, 1.67, 8.28], [4.09, 4.45, 1.65], [1.28, 10.61, 3.01], [1.24, 4.96, 0.65], [6.45, 9.68, 1.05], [3.09, 1.96, 3.0], [3.61, 10.08, 2.6], [0.08, 6.1, 8.8], [7.66, 4.58, 1.39], [9.64, 10.4, 2.57], [0.15, 10.41, 6.74], [3.34, 10.16, 4.87], [7.72, 8.24, 3.12], [5.34, 4.37, 5.43], [2.33, 7.4, 10.13], [2.94, 3.52, 5.42], [9.07, 0.79, 4.92], [0.62, 9.27, 0.32], [8.95, 7.87, 8.97], [4.73, 4.21, 7.85], [1.63, 1.11, 5.03], [2.26, 1.25, 7.66], [4.67, 1.0, 0.24], [9.96, 1.24, 9.0], [4.17, 7.74, 1.93]], "Si": [[4.57, 4.21, 9.48], [0.41, 7.54, 5.39], [9.35, 2.71, 8.64], [2.72, 0.46, 3.63], [9.58, 6.77, 7.97], [1.78, 8.88, 9.99], [6.75, 9.11, 4.02]], "Zr": [[6.32, 1.68, 9.97], [3.37, 8.19, 3.85], [1.33, 2.73, 6.41], [2.21, 3.18, 1.28], [2.14, 10.18, 6.58], [9.31, 4.56, 5.5], [6.17, 2.94, 6.97], [4.4, 7.66, 8.38], [9.11, 3.36, 1.21], [7.19, 8.48, 10.05]]}}, "density": {"method": "The volume that VASP's r²SCAN+rVV10 gave after the learned potential's quench.", "known_error": "It was 4% from the measured density (root mean square) in 45 oxide glasses and dense films.", "g_per_cm3": 6.81}, "thermal_conductivity": {"method": "Calculated by the harmonic theory of Allen and Feldman, in r²SCAN+rVV10 without spin, by our plane-wave PAW DFT code. That relaxed the cell's atoms again at its volume, to 0.003 eV/Å, and found its force constants by perturbation theory, at 500 eV and Γ. They were interpolated to 4×4×4 wavevectors, with the long-ranged forces of the Born charges. A mode's diffusivity sums its couplings to the others by the heat flux, and we gave that sum's delta function a Gaussian's standard deviation of 1.2 meV, which is four spacings of the lower half of the modes. The modes have Bose–Einstein statistics, and the structure is frozen at every temperature. Anharmonicity, the long free paths of sound waves, any electrons' heat and a film's interfaces are left out.", "known_error": "It usually reads low, and it failed its check on films. For about 55 bulk oxide glasses at room temperature, it gave a median 0.8 of the measured value, and 0.65 to 1.1 for eight in ten. About a quarter of those were measured as diffusivities, which we multiplied by our own heat capacities. For 19 oxide and nitride films the median was 0.8 too, but that range was 0.5 to 1.6, and it predicted the changes between one laboratory's films no better than assuming none. In–Zn and In–Ga–Zn oxides read 0.45 to 0.75, and no oxide of Hf or Zr could be checked. Other temperatures are nearly unchecked, and the cold values can be much lower still, as Si₃N₄'s was at 100 K.", "at_300_k_w_per_m_k": 0.789, "along_x_y_and_z_at_300_k_w_per_m_k": [0.798, 0.779, 0.789], "by_temperature_w_per_m_k": {"100 K": 0.373, "150 K": 0.526, "200 K": 0.642, "250 K": 0.727, "300 K": 0.789, "400 K": 0.868, "500 K": 0.914, "600 K": 0.942}}, "dielectric_response": {"method": "Perturbation theory in r²SCAN+rVV10 by our DFT code, on a shifted 2×2×2 mesh, with the ions' part from the harmonic modes at Γ. One soft mode can dominate that part in a cell.", "known_error": "These weren't themselves checked against measurements. In 356 oxide cells both constants were a median 2% above those of a method in VASP, whose static constant erred by about 25% against measured oxides. That one was 1.6 to 1.8 times too high for five of nine films with much La or Zr, and only 0.4 to 0.6 of the four highest measured constants, those of Nb₂O₅, SrTa₂O₆, LaLuO₃ and a bismuth borate.", "electronic_dielectric_constant": 4.04, "static_dielectric_constant": 18.3, "mean_born_charges_e": {"Hf": 4.97, "O": -2.35, "Si": 3.63, "Zr": 5.04}}, "run_times": ["r²SCAN+rVV10 relaxation, perturbation theory with a field and Allen–Feldman sums in our DFT code (99 atoms): 685 s on 16 vCPUs (AMD EPYC)."]}